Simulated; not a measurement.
{"formula": "C16H14F2O3S", "space_group": "P1", "property": "orbital make-up of the electronic states", "method": {"name": "r²SCAN+rVV10, with Löwdin's projections of the states", "program": "our DFT code", "known_error": "In our tests on 61 crystals, our DFT code and VASP agreed within 0.05 eV on a centre and 1 point on a share nine times in ten, but another choice of orbitals often changes a share by 10 to 60% of itself, and typically moves a centre by 0.1 eV, or by 0.3 for an early metal's d and 0.7 for a metal's p."}, "notes": ["Our DFT code projects the states on free atoms' orbitals, made orthogonal by Löwdin's method, and our own script averages over energy, so counts and shares are approximate.", "A shell's centre is the mean energy of the middle 80% of its filled states, over all its element's atoms, and its marks are the means around their 10% and 90% points. Its count includes its share of the bonds, so a formally empty shell has one too.", "Energies are from the valence-band top, and states are counted down to −12 eV. A shell may have gaps between its marks, so its centre is a mean and needn't be a level. Weight in a distant band can pull a mark far out, and the centre too.", "The shares of the highest filled and the lowest empty state are means over any states that are degenerate with them. Those within 0.3 eV can differ, since a flatter band nearby can outweigh that state.", "The rest of the states lies in shells that aren't named, such as most elements' outer s, or in no orbital, as between the atoms.", "The remaining notes are on the crystal's structure and ground state.", "In a crystal of molecules, the gap in r²SCAN+rVV10 was typically 35 to 45% narrower than by G₀W₀ in our tests."], "caution": "Some of these results are doubtful; see the notes after them.", "values": {"filled_shells": {"C 2p": {"electrons_per_atom": 2.7, "centre_eV": -5.06, "lower_mark_eV": -9.4, "upper_mark_eV": -1.1}, "H 1s": {"electrons_per_atom": 0.7, "centre_eV": -5.52, "lower_mark_eV": -10.2, "upper_mark_eV": -2.2}, "O 2p": {"electrons_per_atom": 4.5, "centre_eV": -3.23, "lower_mark_eV": -7.2, "upper_mark_eV": -0.6}, "S 3p": {"electrons_per_atom": 2.7, "centre_eV": -4.96, "lower_mark_eV": -8.2, "upper_mark_eV": -0.7}, "F 2p": {"electrons_per_atom": 5.2, "centre_eV": -6.13, "lower_mark_eV": -9.4, "upper_mark_eV": -3.4}}, "shares_within_0.3_eV_of_the_valence_band_top_percent": {"O 2p": 50, "S 3p": 19, "C 2p": 16, "H 1s": 1, "F 2p": 1, "the rest": 12}, "shares_within_0.3_eV_of_the_conduction_band_bottom_percent": {"C 2p": 77, "S 3p": 7, "O 2p": 4, "H 1s": 1, "F 2p": 1, "the rest": 10}, "shares_of_the_highest_filled_state_percent": {"O 2p": 50, "S 3p": 19, "C 2p": 18, "H 1s": 1, "F 2p": 1, "the rest": 12}, "shares_of_the_lowest_empty_state_percent": {"C 2p": 75, "S 3p": 9, "O 2p": 4, "H 1s": 1, "the rest": 11}}, "structure": {"cell": {"a": 7.841, "b": 8.449, "c": 11.109, "alpha": 90.04, "beta": 81.22, "gamma": 69.42}, "sites": [["C", "1a", 0, 0, 0], ["C", "1a", 0.0005, 0.0331, 0.1341], ["C", "1a", 0.0233, 0.9012, 0.7531], ["C", "1a", 0.0319, 0.7106, 0.4165], ["C", "1a", 0.0703, 0.8303, 0.958], ["C", "1a", 0.0569, 0.5108, 0.6106], ["C", "1a", 0.0864, 0.7807, 0.8362], ["C", "1a", 0.2047, 0.618, 0.4454], ["C", "1a", 0.2187, 0.5157, 0.5435], ["C", "1a", 0.2188, 0.0676, 0.4785], ["C", "1a", 0.3163, 0.8855, 0.1535], ["C", "1a", 0.3205, 0.413, 0.0924], ["C", "1a", 0.3384, 0.3219, 0.1964], ["C", "1a", 0.4407, 0.1501, 0.8134], ["C", "1a", 0.4457, 0.1029, 0.6925], ["C", "1a", 0.479, 0.4222, 0.024], ["C", "1a", 0.51, 0.2463, 0.2325], ["C", "1a", 0.5098, 0.8842, 0.5213], ["C", "1a", 0.5162, 0.0298, 0.8939], ["C", "1a", 0.5212, 0.9344, 0.6497], ["C", "1a", 0.5951, 0.8623, 0.85], ["C", "1a", 0.5971, 0.8115, 0.7306], ["C", "1a", 0.6528, 0.343, 0.0548], ["C", "1a", 0.6685, 0.2569, 0.163], ["C", "1a", 0.6931, 0.8012, 0.4348], ["C", "1a", 0.77, 0.275, 0.4171], ["C", "1a", 0.7631, 0.6694, 0.2339], ["C", "1a", 0.8531, 0.1881, 0.2067], ["C", "1a", 0.869, 0.7034, 0.4829], ["C", "1a", 0.8827, 0.6016, 0.5836], ["C", "1a", 0.9394, 0.1228, 0.9154], ["C", "1a", 0.9481, 0.0694, 0.7954], ["H", "1a", 0.021, 0.795, 0.3423], ["H", "1a", 0.0281, 0.8677, 0.6581], ["H", "1a", 0.1128, 0.7344, 0.023], ["H", "1a", 0.1458, 0.6475, 0.8073], ["H", "1a", 0.1635, 0.1702, 0.4199], ["H", "1a", 0.1577, 0.1101, 0.5735], ["H", "1a", 0.1821, 0.96, 0.4528], ["H", "1a", 0.189, 0.4669, 0.0613], ["H", "1a", 0.2168, 0.3082, 0.249], ["H", "1a", 0.2746, 0.8002, 0.2161], ["H", "1a", 0.3292, 0.6273, 0.393], ["H", "1a", 0.3504, 0.4486, 0.5713], ["H", "1a", 0.3638, 0.8223, 0.0621], ["H", "1a", 0.3755, 0.2822, 0.8446], ["H", "1a", 0.3876, 0.1973, 0.6302], ["H", "1a", 0.4291, 0.9121, 0.1848], ["H", "1a", 0.4394, 0.7924, 0.5276], ["H", "1a", 0.5205, 0.1785, 0.3153], ["H", "1a", 0.5141, 0.0631, 0.9884], ["H", "1a", 0.6348, 0.3657, 0.406], ["H", "1a", 0.7069, 0.6028, 0.176], ["H", "1a", 0.7199, 0.9056, 0.3864], ["H", "1a", 0.7594, 0.2221, 0.5061], ["H", "1a", 0.7583, 0.7897, 0.1942], ["H", "1a", 0.866, 0.3439, 0.4119], ["H", "1a", 0.9119, 0.2885, 0.2014], ["H", "1a", 0.9075, 0.5909, 0.236], ["H", "1a", 0.9822, 0.9231, 0.1793], ["O", "1a", 0.1712, 0.0432, 0.1551], ["O", "1a", 0.4128, 0.0256, 0.4586], ["O", "1a", 0.5603, 0.5497, 0.6176], ["O", "1a", 0.6523, 0.6969, 0.3503], ["O", "1a", 0.8351, 0.1372, 0.3281], ["O", "1a", 0.9756, 0.3929, 0.0183], ["S", "1a", 0.6892, 0.5885, 0.6885], ["S", "1a", 0.8484, 0.3484, 0.9491], ["F", "1a", 0.071, 0.4174, 0.7095], ["F", "1a", 0.4627, 0.5075, 0.921], ["F", "1a", 0.6737, 0.7445, 0.9263], ["F", "1a", 0.877, 0.1859, 0.7164]], "relaxed_in": "r²SCAN+rVV10", "starting_structure": "a measured one from the Crystallography Open Database"}, "ground_state": {"method": "r²SCAN+rVV10", "program": "our DFT code", "energy_above_hull_meV_per_atom": 297, "magnetic_order": "none"}, "notes_on_the_results": {"notes": ["What a shell has below the lowest energy that is counted, as in the 2s bands of N, O and F, is left out, so its count can be short. That limit may run through a band here, so the marks and centres of H 1s may depend on it.", "The remaining notes are on the crystal's structure and ground state.", "Its volume ends 6% smaller than in the measured structure from which it began. The calculation leaves out thermal and zero-point expansion."]}, "run_times": {"this_property": ["Our DFT code, r²SCAN+rVV10 single point with density of states (72 atoms, 48 k-points, 280-point k-mesh for the density of states): 10 min on 16 vCPUs (Intel Xeon)."]}}